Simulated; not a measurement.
{"formula": "Co2TiSn", "space_group": "Fm-3m", "property": "relaxed structure and ground state", "method": {"name": "PBEsol", "program": "VASP 6.6.1", "in_general": "The crystal is relaxed with density functional theory in VASP, a plane-wave PAW code, using PBEsol, a GGA functional, with spin. DFT starts from a learned potential's guess (PET-MAD or PET-OMat) where that lies near the starting structure, and from the starting structure too where the guess goes far. A few collinear magnetic orders are tried wherever a moment survives, and the relaxation keeps the starting symmetry unless such an order lowers it. All this is at 0 K, for perfectly ordered crystals, without zero-point energy, spin–orbit coupling, a Hubbard U or long-range dispersion forces. VASP gives the energies, forces and stresses, and our own optimiser moves the atoms and the cell, with the stress corrected for the finite cutoff."}, "structure": {"cell": {"a": 6.007}, "sites": [["Co", "8c", 0.25, 0.25, 0.25], ["Ti", "4a", 0, 0, 0], ["Sn", "4b", 0.5, 0.5, 0.5]], "relaxed_in": "PBEsol", "starting_structure": "a measured one from the Crystallography Open Database", "before_relaxation": {"space_group": "Fm-3m", "cell": {"a": 6.076}, "sites": [["Co", "8c", 0.25, 0.25, 0.25], ["Ti", "4a", 0, 0, 0], ["Sn", "4b", 0.5, 0.5, 0.5]]}}, "values": {"volume_Å3_per_atom": 13.54, "density_g_per_cm3": 8.72, "formation_energy_eV_per_atom": -0.41, "band_gap_eV": 0.0, "magnetic_order": "ferromagnetic", "net_spin_moment_μB_per_formula_unit": 2.0, "largest_atomic_spin_moment_μB": 1.03}, "measured": ["Measured at an unlisted temperature: a = 6.076 Å (Journal of Magnetism and Magnetic Materials 30, 374, 1983; COD 1525529). The relaxed volume is 3.4% smaller."], "notes_on_the_results": {"notes": ["Relaxed Co₂TiSn: space group Fm-3m, 4 atoms in the primitive cell, 13.54 Å³ per atom, 8.72 g/cm³", "Neighbours: Co has 4 Sn at 2.60 Å, 4 Ti at 2.60 Å and 6 Co at 3.00 Å. Ti has 8 Co at 2.60 Å and 6 Sn at 3.00 Å. Sn has 8 Co at 2.60 Å and 6 Ti at 3.00 Å.", "Formation energy: −0.410 eV per atom, from ferromagnetic hcp Co (space group P6_3/mmc), ω-Ti (space group P6/mmm; PBEsol puts this form 14 meV per atom lower than hcp Ti) and white Sn (space group I4_1/amd; PBEsol puts this form 30 meV per atom lower than grey Sn).", "Magnetism: ferromagnetic, with a net moment of 2.00 μB per formula unit (μ₀M = 0.429 T). The moments within atomic spheres, whose radii are about 0.4 of each atom's shortest bond and so grow with it, are Co 1.03 μB.", "This is the lowest state found from eight collinear starts. On the structure relaxed from parallel spins, rougher runs with fewer k-points give the states these energies in meV per Co, by the share of Co–Co pairs that are opposed: parallel, 0; 1/6 at 3.00 Å, +32; half at 3.00 Å (0.7 μB on Co), +52; 1/3 at 3.00 Å (0.8 μB on Co), +61. With each relaxed and with the full k-points, the best other state of short period lies 46 meV per Co higher. An order that turns over less often, as with two layers up and two down, or unevenly, as with one spin in four, lies closer to parallel spins, at +27 meV per Co with the full k-points, but isn't counted as the best other state. The list leaves out further states, from +69 up.", "Band gap (PBEsol): none, so it is a metal. Its electrons could fill whole bands, but these overlap the next by at least 0.74 eV. The density of states at the Fermi level, averaged over about 0.1 eV, is 0.29 per eV per atom. Its spin polarisation is 86%, in favour of the majority spin. It is a half-metal: the minority spin has a gap of 0.36 eV, with the Fermi level 0.26 eV above the gap's lower edge. But the average reaches an edge of that gap, so the polarisation isn't a half-metal's 100% in the other spin, and the crystal may only be near one."]}, "run_times": {"this_calculation": ["VASP, PBEsol single point, 10 runs: from 16 s (4 atoms, 432 k-points, spin-polarised, light settings) to 2.5 min (8 atoms, 400 k-points, spin-polarised) on 16 vCPUs, summing to 8.9 min.", "VASP, PBEsol single point, 2 runs (16 atoms, spin-polarised): 3.9 min (128 k-points, light settings) and 9.0 min (200 k-points) on 32 vCPUs (AMD EPYC).", "The learned potential PET-OMat, finite-difference Hessian to precondition DFT's relaxation, 6 runs: from 9 s (4 atoms) to 12 s (16 atoms) on 4 vCPUs (AMD EPYC), summing to 66 s.", "VASP, PBEsol relaxation, 5 runs (spin-polarised): from 61 s (4 atoms, 7×7×7 k-mesh, 3 steps) to 22 min (8 atoms, 245 k-points, 13 steps) on 16 vCPUs, summing to 44 min.", "VASP, PBEsol relaxation (16 atoms, 100 k-points, spin-polarised, 5 steps): 19 min on 32 vCPUs (AMD EPYC).", "VASP, PBEsol single point with band energies (4 atoms, 2,000 k-points, bands at 89 k-points, spin-polarised): 1.8 min on 16 vCPUs (AMD EPYC).", "Together these used 32 vCPU-hours."]}}